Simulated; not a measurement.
{"series": "The residual resistivity of Mo2N (fcc metal with ordered N in half of its octahedral holes) with Si on sites of Mo", "what_changes": "their number", "about": "These values are gathered from the members' own records, and the series may have further members that aren't given here. A pair of members is compared in the methods that have both. The methods disagree on it if two put it in opposite orders, each by more than any stated margin, and it's otherwise too close to tell if one is within that margin. Signs are counted likewise. A percentage is null where the mean size is within the margin. Agreement between methods doesn't show that they're right.", "quantities": [{"quantity": "the residual resistivity, in µΩ·cm", "methods_and_checks": ["The Kubo–Greenwood formula on plane-wave DFT in VASP, with our own extrapolation from an added scattering rate η to none, in three random supercells of about 200 sites, with their atoms at rest after relaxations by a learned potential and then PBEsol. The cells' scatter leaves a value unsure by several per cent or more, in all the methods alike, so close members' order is unsure. We didn't calculate whether a crystal would hold so much disorder. We compared about 680 of our results with about 3 defects for each 100 sites, in PBEsol, with the dilute limit by another method and program, which they needn't match exactly. In hosts with ample carriers, about 530 defects with no spin gave a median of 0.99 times that limit, with four fifths between 0.78 and 1.22 times, and all between 0.3 and 2.5. Another 70 weak scatterers, whose limit is under 5 µΩ·cm, gave 0.8 to 2.3 times, and 34 that were run with spin 0.2 to 1.9. In semimetals and other hosts with few carriers, 46 gave 0.1 to 3.3 times. That leaves out the cases that we call unresolved and ten whose guests lay in another place, and no larger amount was compared. The functionals share these errors, so their spread is no bound on them. This method narrowly passed its lab check on crystals. r²SCAN (or PBEsol, for three with moments) was off by a factor of 1.32 on average, where our limit for passing is 1.35, against the measured residual resistivities of 21 crystals with 2 to 26% of vacancies or solutes. It gave 0.6 to 1.3 times the measured value, but 3.5 times for one nitride whose perfect crystal is unstable. It put in the right order all ten pairs that differ only in amount, and whose measured values differ by over 20%. None had interstitials or exchanged atoms, and none was of NiAl, TiN, Ru, Mo, Rh or Ir."], "members": [{"member": "3.1 for each 100 of all its sites, which is 5% of its Mo sites", "note": "The perfect crystal should give zero, but gives 7.0 µΩ·cm in PBEsol, as the fit can take low transitions between a crystal's own bands for scattering, and a distorted host may truly scatter. This value may be too high by about as much. Even with no defects, the shaken crystal's atoms ended 0.11 Å (rms) from the sites that another functional gave, so the host is unstable, or its structure depends on the functional. Its own distortion is in these values and in the perfect crystal's. Even the perfect crystal changed its shape by 3% as it relaxed, from the one that another functional gave, and so may no longer have the named structure.", "r²SCAN": 79.7, "PBEsol": 78.0, "LDA": 77.9}, {"member": "6.2 for each 100 of all its sites, which is 9% of its Mo sites", "note": "Even with no defects, the shaken crystal's atoms ended 0.11 Å (rms) from the sites that another functional gave, so the host is unstable, or its structure depends on the functional. Its own distortion is in these values and in the perfect crystal's. Even the perfect crystal changed its shape by 3% as it relaxed, from the one that another functional gave, and so may no longer have the named structure. A cell changed its shape by 3%, which a film's surroundings might not allow.", "r²SCAN": 112.0, "PBEsol": 107.0, "LDA": 107.0}, {"member": "12.0 for each 100 of all its sites, which is 18% of its Mo sites", "note": "Even with no defects, the shaken crystal's atoms ended 0.11 Å (rms) from the sites that another functional gave, so the host is unstable, or its structure depends on the functional. Its own distortion is in these values and in the perfect crystal's. Even the perfect crystal changed its shape by 3% as it relaxed, from the one that another functional gave, and so may no longer have the named structure. A cell changed its shape by 5%, which a film's surroundings might not allow.", "r²SCAN": 147.0, "PBEsol": 139.0, "LDA": 138.0}], "agreement": {"margin": 2.0, "all methods": {"on_each_member's_sign": {"agree": 3, "disagree": 0}, "on_each_pair's_order": {"agree": 3, "disagree": 0}}, "PBEsol against r²SCAN": {"on_each_member's_sign": {"agree": 3, "disagree": 0}, "on_each_pair's_order": {"agree": 3, "disagree": 0}, "mean_difference": -4.9, "mean_absolute_difference_as_percent_of_the_mean_size": 4.3, "mean_absolute_difference_in_changes_between_members_as_percent_of_their_mean_size": 9.4}, "LDA against r²SCAN": {"on_each_member's_sign": {"agree": 3, "disagree": 0}, "on_each_pair's_order": {"agree": 3, "disagree": 0}, "mean_difference": -5.27, "mean_absolute_difference_as_percent_of_the_mean_size": 4.7, "mean_absolute_difference_in_changes_between_members_as_percent_of_their_mean_size": 10.7}}}]}